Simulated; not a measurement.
{"property": "binding of a point defect to a dislocation", "host": "Si", "host_structure": "diamond-cubic", "dislocation": "Lomer edge dislocation", "burgers_vector": "1/2⟨110⟩, 3.85 Å long", "line": "⟨110⟩", "glide_plane": "{001}", "form": "5/7 ring (rings as seen along the line)", "defect": "Bi in place of Si", "series": ["Substitutes for Si, and its vacancy, at the Lomer edge dislocation in Si, by defect", "Bi in place of Si at the dislocations of Si, by dislocation", "Substitutional Bi at the Lomer edge dislocation in diamond-cubic elements, by host"], "definition": "The defect's energy in the perfect crystal less that at its best place found at the core, each over the same cell without it, so that a positive value means attraction. The defect is defined by the atoms added and removed, and may take any shape. The main value has the Fermi level at the middle of each method's own gap, and on each side the charge that HSE06 makes stable there, among those found. The cores' own bands keep their filling.", "cell": "A periodic cell of 560 atoms, 15.4 Å long along the line, has two straight dislocations of opposite sign. Each lies 19 Å from the nearest other, and the cell was strained to cancel its mean stress, except along the line. One dislocation takes the defect.", "method": "Plane-wave PAW DFT in our DFT code, at 0 K, with no vibrations or spin–orbit coupling. Every run has a cutoff of 330 eV (the middle of its fade, and below the program's default for many elements) and Gaussian smearing of 0.01 eV. r²SCAN relaxed the structures, at its own lattice. The values in HSE06 and a dielectric-dependent r²SCAN hybrid (8.5% exact exchange, which is 1/ε∞ in r²SCAN) are single points on those. Each supercell's energy follows our DFT code's search for lower electronic states, magnetic ones included. The reference is a perfect supercell of 576 atoms with the same length along the line. Forces are under 0.02 eV/Å, at the k-point (¼, ¼, ¼). Charged cells have Kumagai and Oba's correction, with r²SCAN's static permittivity (a mean of 11.7), and the two cells are aligned by the potential at the atoms farthest from the cores. A charge counts only where our own test finds its carriers bound to the defect, and not spread through the cell or along a core. A carrier that only a hybrid's own relaxation would trap is missed.", "search": "At the core the learned potential PET-MAD made 65 relaxations, from unlike sites and from random leaps. At each charge of the main search another learned potential relaxed 45 starts. DFT relaxed 9 structures: the lowest of those and some sites picked for their strain or bonding, and at other charges its own lowest. The perfect crystal was searched likewise, with 3 in DFT.", "known_errors": "This kind of calculation missed its small check against measurements. In Si, r²SCAN binds neutral O 44% and neutral B 90% more strongly than measured, and neutral Au 53% more weakly, though measurements average over sites. A weaker check of sites, mostly against images of nitride alloys, passed with 9 of 10: in eight cases in GaN, AlN and diamond (four from one experiment) r²SCAN puts the solute on the observed side of the core, as its size alone would, and in GaN it picks the dislocation that gathers more Al, but not the one that gathers more Mg. Binding energies in other hosts, and the charge levels, are unchecked. In 15 repeats, a cell with 1.8 times the atoms changed r²SCAN's binding by 0.025 eV (3%) on average, and by up to 0.08 eV (20%) for a charged dopant in GaAs. In 5, a longer line changed it by 0.016 eV (1%) on average. In 29 random cases, two searches from different seeds, one twice as wide and neither with exchanges of atoms, gave main values within 0.05 eV in 25. For a vacancy and an interstitial in SiC they differed by 0.6 and 0.7 eV (19 and 66%). In 6 cases the energy at some charge differed by over 0.1 eV, so the other charges and the levels are less sure. On 67 bindings in 14 semiconductors, r²SCAN in VASP differed by 0.024 eV (2%) on average, and at most by 0.18 eV (43%), for Cu in InP. That leaves out five in which VASP ended in another spin state, and those in which it gave no value. In 58 tests of r²SCAN, PBEsol and RPBE on small cells, these settings gave forces within 0.5% of those at 600 eV with the default cores.", "doubts": ["Some of these results are doubtful; see the notes after them."], "charge": {"at_the_core": 1, "in_the_perfect_crystal": 1}, "binding_energy_eV": {"r²SCAN": 0.98, "HSE06": 0.92, "dielectric-dependent r²SCAN hybrid": 0.96}, "agreement": "All find attraction. They span 0.06 eV, or 6% of their mean size.", "by_charge": {"+1": {"r²SCAN at the core": "4 Si at 2.70–2.84 Å, 0.0 μB", "r²SCAN in the perfect crystal": "4 Si at 2.62 Å, 0.0 μB", "binding_eV": {"r²SCAN": 0.98, "HSE06": 0.92}}, "0": {"r²SCAN at the core": "4 Si at 2.71–2.88 Å, 1.0 μB", "r²SCAN in the perfect crystal": "leaves electrons in a band"}, "−1": {"r²SCAN at the core": "4 Si at 2.72–2.90 Å, 0.0 μB, but not stable while the clean core is neutral, so the core itself may hold these carriers", "r²SCAN in the perfect crystal": "leaves electrons in a band"}}, "charge_levels": {"about": "Transitions between the charges that count, in eV above the perfect crystal's valence edge, so with no shallow, hydrogen-like ones. HSE06 has only the charges that r²SCAN makes stable, or nearly so, in or near its gap, at the core or in the crystal. The core's are given only within the window in which the clean core stays neutral, as judged by the clean array's bands and by opening a bond to trap two carriers.", "r²SCAN": {"crystal's_gap": 0.77, "in_the_perfect_crystal": "none found", "window": [0.21, 0.54], "at_the_core": {"+1/0": 0.36}, "binding_eV_with_the_Fermi_level_at_the_window's_ends": [0.98, 1.16]}, "HSE06": {"crystal's_gap": 1.15, "in_the_perfect_crystal": "none found", "window": [0.23, 0.93], "at_the_core": {"+1/0": 0.67}, "binding_eV_with_the_Fermi_level_at_the_window's_ends": [0.92, 1.18]}}, "by_place": {"about": "r²SCAN's binding at each unlike place that it relaxed, with the charge +1 there and in the perfect crystal. ", "columns": ["x from the core's middle (Å)", "y", "the clean site's volume (% over the crystal's)", "nearest atoms", "binding (eV)"], "rows": [[0.0, -3.0, 20.7, "4 Si at 2.70–2.84 Å", 0.98], [-2.2, -1.9, 10.8, "4 Si at 2.66–2.83 Å", 0.56], [0.0, -4.6, 9.2, "4 Si at 2.69–2.72 Å", 0.53], [-9.7, -7.5, -0.1, "4 Si at 2.60–2.64 Å", 0.0, "between the dislocations"], [0.0, 4.1, -10.9, "4 Si at 2.55 Å", -0.65]]}, "structures_in_r²SCAN": {"about": "Of the main states. Atoms are given in Å from the guest, with z along the line, and at the core y normal to {001}. The crystal's nearest neighbours are 2.36 Å apart. A Löwdin charge depends on its basis, and suits only a comparison of the two places.", "clean_core": {"period_ang": 3.85, "in_7.70_ang_of_line": {"rings_of_3_4_5_or_7_atoms": {"5": 4, "7": 4}, "atoms_without_their_four_usual_neighbours": {}}, "shortest_and_longest_bonds_ang": {"Si–Si": [2.27, 2.56]}, "least_and_greatest_bond_angle_deg": [96, 129]}, "at_the_core": {"ang_from_the_core's_middle": 3.0, "side": "away from the extra half-plane (stretched)", "clean_site's_Voronoi_volume_percent_over_the_crystal's": 20.7, "clean_site's_neighbours": {"Si": 4}, "electron's_potential_energy_at_the_clean_site_over_the_far_atoms'_eV": -0.7, "nearest_atoms": "4 Si at 2.70–2.84 Å", "ang_off_its_site": 0.13, "host_atoms_that_moved_over_0.3_bonds": 0, "Lowdin_charge_e": 0.25, "moment_added_to_the_cell_muB": 0.0, "charge_correction_eV": 0.06, "atoms": ["Bi 0.00 0.00 0.00", "Si 0.00 -1.71 2.09", "Si 0.00 -1.71 -2.09", "Si 2.56 1.23 0.00", "Si -2.56 1.23 0.00", "Si 0.00 -0.12 -3.89", "Si 0.00 -0.12 3.89", "Si 1.99 -3.09 1.94", "Si 1.99 -3.09 -1.94", "Si -2.00 -3.09 1.94", "Si -2.00 -3.09 -1.94", "Si 2.72 2.50 -1.98", "Si 2.72 2.50 1.98", "Si -2.72 2.50 -1.98", "Si -2.72 2.50 1.98"]}, "in_the_perfect_crystal": {"nearest_atoms": "4 Si at 2.62 Å", "ang_off_its_site": 0.0, "host_atoms_that_moved_over_0.3_bonds": 0, "Lowdin_charge_e": 0.31, "moment_added_to_the_cell_muB": 0.0, "charge_correction_eV": 0.07, "atoms": ["Bi 0.00 0.00 0.00", "Si 1.24 -0.88 -2.14", "Si 1.24 -0.88 2.14", "Si -2.47 -0.88 0.00", "Si 0.00 2.62 0.00", "Si -0.01 0.01 -3.91", "Si -0.01 0.01 3.91", "Si -3.39 0.01 -1.97", "Si -3.39 0.01 1.97", "Si -2.25 -3.21 0.00", "Si -1.13 3.19 -1.97", "Si -1.13 3.19 1.97", "Si 3.40 0.01 -1.95", "Si 1.13 -3.21 -1.95", "Si 2.27 3.19 0.00", "Si 3.40 0.01 1.95", "Si 1.13 -3.21 1.95"]}}, "notes_on_the_results": {"doubts": ["So whatever happens over about 5 Å from a core may owe more to the cell than to a lone dislocation."]}, "run_times": ["r²SCAN relaxation of the host alone in the dipole's cell, with a search for lower electronic states, in our DFT code (560 atoms): 302 s on 32 vCPUs (AMD EPYC).", "a search of a defect's sites and shapes, with the learned potential PET-MAD, 2 runs (560 to 576 atoms): 160 to 265 s each on 16 vCPUs (AMD EPYC).", "r²SCAN relaxation of the defect in the dipole's cell, with a search for lower electronic states, in our DFT code, 9 runs (560 atoms): 24 to 52 s each on one H100.", "relaxations with a learned potential, and not DFT, 7 runs (560 to 576 atoms): 2 to 7 s each on one shared H100.", "HSE06 single point of the defect in the dipole's cell, with a search for lower electronic states, in our DFT code, 3 runs (560 atoms): 49 to 322 s each on one H100.", "HSE06 single point of the host alone in the dipole's cell, with a search for lower electronic states, in our DFT code (560 atoms): 49 s on one H100.", "r²SCAN relaxation of carriers that the clean core traps, in the dipole's cell, with a search for lower electronic states, in our DFT code, 2 runs (560 atoms): 529 to 591 s each on 32 vCPUs (AMD EPYC).", "dielectric-dependent r²SCAN hybrid single point of the defect in the dipole's cell, with a search for lower electronic states, in our DFT code (560 atoms): 69 s on one H100.", "dielectric-dependent r²SCAN hybrid single point of the host alone in the dipole's cell, with a search for lower electronic states, in our DFT code (560 atoms): 56 s on one H200.", "r²SCAN relaxation of the host alone in the perfect supercell, with a search for lower electronic states, in our DFT code (576 atoms): 321 s on 32 vCPUs (AMD EPYC).", "r²SCAN relaxation of the defect in the perfect supercell, with a search for lower electronic states, in our DFT code, 3 runs (576 atoms): 30 to 76 s each on one H100.", "HSE06 single point of the defect in the perfect supercell, with a search for lower electronic states, in our DFT code (576 atoms): 53 s on one H100.", "HSE06 single point of the host alone in the perfect supercell, with a search for lower electronic states, in our DFT code (576 atoms): 47 s on one H100.", "dielectric-dependent r²SCAN hybrid single point of the defect in the perfect supercell, with a search for lower electronic states, in our DFT code (576 atoms): 66 s on one H100.", "dielectric-dependent r²SCAN hybrid single point of the host alone in the perfect supercell, with a search for lower electronic states, in our DFT code (576 atoms): 56 s on one H200."]}